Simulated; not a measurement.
{"title": "the first reaction of F₂ near the Si–Ge back bond of (*Ge)SiF₃, on Si₀.₅Ge₀.₅(100)-(2×1), with one F on each dimer atom (after 2 F₂), at site 4", "sort": "an etchant's first reaction at a bond", "process": "chemical etching, by neutral molecules or atoms in a vacuum, with no ions, light or solvent", "equation": "the surface + F₂(g) → F (on a further Ge54) + F (on a further Si55), with the surface's Ge54–Si55 parted", "notation": "A star marks an atom that is bound to the rest of the solid, a dot a dangling bond, and (g) one molecule or atom in the gas.", "surface": "Si₀.₅Ge₀.₅(100)-(2×1), with one F on each dimer atom. It was made from the H-ended face, with F in place of each H. The surface had already been through (*Ge)₂(*GeF)SiF + F₂(g) → (*Ge)₂SiF₂ + *GeF₂. Then came (*Ge)₂SiF₂ + F₂(g) → (*Ge)SiF₃ + *GeF. Each earlier step gave the lowest such product that a search found, whatever its barrier.", "molecules": ["F₂, fluorine"], "method": {"slab": "The slab was cut from the bulk crystal, with 7 atomic layers and an H-capped back. The lowest 2 layers and their H are held. For this record DFT relaxed all but the 32 held atoms of the slab's 84 (Ge₂₈Si₂₈H₁₆F₁₂), in a periodic cell of 11.07 by 11.07 Å at 90° (1.22 nm²) that is 27.5 Å high.", "dft": "Plane-wave PAW DFT, with a cutoff of 570 eV (around which the plane waves fade out), a 2×2 mesh of k-points shifted from Γ by 0.5 and 0.5 of a step, Gaussian smearing of 0.01 eV and a dipole correction. Each gas is one molecule in a box, at the same cutoff. Structures were converged on r²SCAN+rVV10's own forces, to 0.03 eV/Å unless a doubt says otherwise, by our optimiser, in which a learned potential only chooses the next point. Each energy is then a single point with a search for lower electronic states, magnetic ones included. The values in HSE06-D3(BJ), rev-vdW-DF2 and RPBE are such single points on r²SCAN+rVV10's structures, and not those methods' own minima or saddles. RPBE has no dispersion term, so can put a state that dispersion binds, as it does a large adsorbed molecule, far too high.", "search": "Paths were searched with the potential PET-MAD (PET-MAD-S 1.6, learned from r²SCAN without spin), with D3(BJ) added. From 3 choices of reacting atoms it relaxed 112 poses with the bonds half made, tried to climb from 19 of them to saddles, and drove the bonds from 10 other starts, and found 8 paths, repeats included. The choices were of these sorts: end on; side on. 5 of the lowest paths were then tried in DFT. The record gives one that runs downhill from the gas if there is one, and otherwise the lowest, preferring those without side reactions. Each saddle has a negative curvature in DFT, and was followed down on both sides. A lower path, or another reaction altogether, may exist. Any barrier between the gas and the path's start wasn't searched for in DFT. Beside those counts, a second search from 40 new starts, with another learned potential, offered DFT no further path. Paths that begin after some other reaction were refused.", "clusters": "A value “on a cluster” is the slab's in HSE06-D3(BJ), plus the named method's less HSE06-D3(BJ)'s on H13F7Ge4Si7, which is cut from each structure around the reacting atoms, with H on its 13 cut bonds. A gas is its own cluster. Those runs are the DFT code's, all-electron and scalar-relativistic, with the functionals in x2c-TZVPPall with added diffuse functions, and with no counterpoise correction. Whatever the cluster leaves out, such as most of a molecule's binding by dispersion, stays the hybrid's. As a test of the cut, the change from r²SCAN+rVV10 to HSE06-D3(BJ) in the reaction energy differs by 0.08 eV between cluster and slab, or 1% of that value.", "zero_point_terms": "They are harmonic, from the vibrations of 11 atoms at and around the reacting bonds, with all the others held.", "warnings": "The optimiser's points go through the program's interface for dynamics, which can warn of a trajectory's energy whenever the search jumps to an unrelated structure. A real change of electronic state at a given structure shows against its single point, and is then listed as a doubt."}, "known_errors": ["Where 17 saddles from the same search were set against experiments, mostly for small molecules on silicon and metals, r²SCAN+rVV10's energy from the gas was off by 0.38 eV on average (70% of their mean size), and too low in 16. Against seven measured activation energies of eliminations from silanes, halodisilanes and germanes in the gas, r²SCAN+rVV10 with zero-point terms was off by 0.18 eV on average (8%), and missed our mark on the changes between like reactions (0.28 eV off, or about 100% of their mean size). On those molecules ωB97M-V (7%) and CCSD(T) (5%) met our marks. The highest step of one atom's removal didn't predict the measured activation energies of eight whole etches of Si and SiO₂, and missed our mark. Three of those, all by halogens or their atoms, had a stage for which no path to a stable product was found, and the other five were off by 0.8 eV on average (about 80%).", "In a random 44 steps with a whole barrier, a harder search from another seed moved that by a mean 0.04 eV (3%), and lowered no highest saddle by over 0.05 eV, but in two it found only a barrier 0.3 or 0.5 eV (5 or 48%) higher. Of eight with a partial or stray path, it lowered one by 1.05 eV (75% of those barriers' mean). Of 11 with no barrier, it gave a saddle in one. ", "Energies are electronic ones, extrapolated to no smearing, with no zero-point, thermal or entropy terms and no spin–orbit coupling. They hold for this slab and coverage, and the slab's size wasn't varied for this case.", "A surface that earlier steps prepared may not be in its lowest form. ", "Only this bond was searched, so the etchant may react more easily at another. "], "doubts": ["The alloy is one random arrangement, with each layer half Ge and every dimer Si–Ge, whereas Ge gathers at a real face.", "Some of these results are doubtful; see the notes after them."], "reacting_bonds": {"mechanism_searched": "A search for the cleavage of just this bond found no path from the whole etchant and surface. So this one asked only for one F–F bond's parting beside it, and the equation tells what followed.", "how_the_search_began": "side on", "bonds_to_break": ["F85–F86"], "pairs_that_the_search_drew_together": ["Si53–F85", "Ge46–F86"], "bonds_free_to_break_or_stay": ["Si53–Ge46"]}, "outcome": "One saddle was found on the path.", "values": [{"quantity": "barrier", "definition": "The energy of the saddle less that of the path's start.", "eV": {"r²SCAN+rVV10": 0.06, "HSE06-D3(BJ)": 0.11, "rev-vdW-DF2": 0.08, "RPBE": 0.19, "ωB97M-V on a cluster": 0.08}, "agreement": "The slab's 3 methods with dispersion span 0.05 eV.", "zero_point_term_to_add_eV": {"r²SCAN+rVV10": -0.01}}, {"quantity": "saddle's energy from the gas", "definition": "The energy of the saddle less that of the reactants apart. It's negative where the saddle lies below the gas's level.", "eV": {"r²SCAN+rVV10": -0.1, "HSE06-D3(BJ)": 0.06, "rev-vdW-DF2": -0.02, "RPBE": 0.31, "ωB97M-V on a cluster": 0.01}, "agreement": "The slab's 3 methods with dispersion disagree on the sign, and span 0.16 eV. RPBE, without dispersion, has the opposite sign to r²SCAN+rVV10.", "zero_point_term_to_add_eV": {"r²SCAN+rVV10": 0.01}}, {"quantity": "reverse barrier", "definition": "The energy of the saddle less that of the path's end.", "eV": {"r²SCAN+rVV10": 7.57, "HSE06-D3(BJ)": 7.42, "rev-vdW-DF2": 7.15, "RPBE": 6.68, "ωB97M-V on a cluster": 7.71}, "agreement": "The slab's 3 methods with dispersion span 0.42 eV, or 6% of r²SCAN+rVV10's value.", "zero_point_term_to_add_eV": {"r²SCAN+rVV10": -0.05}}, {"quantity": "largest rise", "definition": "Each method's own largest rise from one state to a later one, between the reactants and the products, among the states that it calculated. In r²SCAN+rVV10 it's from the path's start to the saddle.", "eV": {"r²SCAN+rVV10": 0.06, "HSE06-D3(BJ)": 0.11, "rev-vdW-DF2": 0.08, "RPBE": 0.31, "ωB97M-V on a cluster": 0.08}, "agreement": "The slab's 3 methods with dispersion span 0.05 eV.", "zero_point_term_to_add_eV": {"r²SCAN+rVV10": -0.01}}, {"quantity": "adsorption energy", "definition": "The energy of the path's start less that of the reactants apart. It's negative where the gas binds, before it reacts. Only places near the reacting sites were searched.", "eV": {"r²SCAN+rVV10": -0.16, "HSE06-D3(BJ)": -0.04, "rev-vdW-DF2": -0.09, "RPBE": 0.12, "ωB97M-V on a cluster": -0.08}, "agreement": "The slab's 3 methods with dispersion agree on the sign, and span 0.12 eV, or 75% of r²SCAN+rVV10's value. RPBE, without dispersion, has the opposite sign to r²SCAN+rVV10.", "zero_point_term_to_add_eV": {"r²SCAN+rVV10": 0.02}}, {"quantity": "reaction energy", "definition": "The energy of the path's end less that of the reactants apart. It's negative where the step releases energy. The product is the minimum in which this path ends, and may not be the lowest.", "eV": {"r²SCAN+rVV10": -7.67, "HSE06-D3(BJ)": -7.36, "rev-vdW-DF2": -7.17, "RPBE": -6.37, "ωB97M-V on a cluster": -7.7}, "agreement": "The slab's 3 methods with dispersion agree on the sign, and span 0.50 eV, or 7% of r²SCAN+rVV10's value. RPBE, without dispersion, has the same sign as r²SCAN+rVV10.", "zero_point_term_to_add_eV": {"r²SCAN+rVV10": 0.07}}], "rate_constants": {"about": "log₁₀ of rates in s⁻¹ over one saddle at one site, by harmonic transition-state theory. Each takes its method's energies, and r²SCAN+rVV10's quantum vibrations of the atoms that the zero-point terms cover, with those under 50 cm⁻¹ raised to that. The spread is that of the methods with dispersion. It isn't the whole error, since tunnelling, other paths, anharmonic motion and the other atoms' entropy are left out. None is given where a barrier is too low for the theory, or from a molecule that the method binds by under 3kT. They haven't been checked against measurements, and aren't rates of growth or etching.", "tables": [{"of": "From the gas over the saddle. It's for a free site and an ideal gas at 1 Torr, and holds while adsorbed molecules mostly desorb again. None is given where they would mostly fill the site.", "rates": [{"celsius": 25, "log10_per_second": {"r²SCAN+rVV10": 4.3, "HSE06-D3(BJ)": 1.5, "rev-vdW-DF2": 2.9, "RPBE": -2.6, "ωB97M-V on a cluster": 2.5}, "spread_in_decades": 2.8}, {"celsius": 250, "log10_per_second": {"r²SCAN+rVV10": 3.9, "HSE06-D3(BJ)": 2.3, "rev-vdW-DF2": 3.1, "RPBE": 0.0, "ωB97M-V on a cluster": 2.9}, "spread_in_decades": 1.6}, {"celsius": 600, "log10_per_second": {"r²SCAN+rVV10": 3.8, "HSE06-D3(BJ)": 2.9, "rev-vdW-DF2": 3.3, "RPBE": 1.5, "ωB97M-V on a cluster": 3.2}, "spread_in_decades": 0.9}]}, {"of": "From the path's start over the saddle. The molecule can desorb instead, so this doesn't rank gases by how readily they react.", "rates": [{"celsius": 25, "log10_per_second": {"r²SCAN+rVV10": 11.2, "HSE06-D3(BJ)": null, "rev-vdW-DF2": null, "RPBE": null, "ωB97M-V on a cluster": null}}, {"celsius": 250, "log10_per_second": {"r²SCAN+rVV10": 11.5, "HSE06-D3(BJ)": null, "rev-vdW-DF2": null, "RPBE": null, "ωB97M-V on a cluster": null}}]}, {"of": "Backwards from the path's end over the saddle.", "rates": [{"celsius": 25, "log10_per_second": {"r²SCAN+rVV10": -113.5, "HSE06-D3(BJ)": -111.1, "rev-vdW-DF2": -106.4, "RPBE": -98.5, "ωB97M-V on a cluster": -115.9}, "spread_in_decades": 9.5}, {"celsius": 250, "log10_per_second": {"r²SCAN+rVV10": -58.6, "HSE06-D3(BJ)": -57.2, "rev-vdW-DF2": -54.6, "RPBE": -50.1, "ωB97M-V on a cluster": -60.0}, "spread_in_decades": 5.4}, {"celsius": 600, "log10_per_second": {"r²SCAN+rVV10": -29.4, "HSE06-D3(BJ)": -28.6, "rev-vdW-DF2": -27.0, "RPBE": -24.3, "ωB97M-V on a cluster": -30.2}, "spread_in_decades": 3.2}]}]}, "states": {"about": "All of these are r²SCAN+rVV10's, unless a key names another method. An atom's number is its place in the cell, and a bonded neighbour is any atom within about 1.3 times the sum of the covalent radii, which at a saddle can be a mere contact. Energies count from the surface before the step, with any arriving gas far away. An imaginary wavenumber is from DFT's curvature along a direction that the optimiser's model gave, so its size is a lower limit. Bader's charges are left out where their basins were doubtful, and on a slab with covalent bonds between like atoms, where their signs can mislead. Löwdin's are on another scale, and are too positive by the electrons that their orbitals miss, as their mean shows. A slab's gap and edges are those of the whole thin slab at its k-points, surface states and underside included, so they aren't the material's own. Those points omit Γ, so they can overstate even the slab's gap, and serve only to compare states. Where a molecule has no bound empty level, its LUMO is a state of its box. The dipole is the whole cell's, and is positive where its positive end is on top.", "in_order": [{"state": "the surface before the step", "is": "a minimum", "lengths_Å": {"Si53–Ge46": 2.36}, "bonded_neighbours_Å": {"Ge46": "Si53 2.36, Ge54 2.43, Ge33 2.44, Ge38 2.45", "Si53": "F83 1.56, F81 1.59, F77 1.59, Ge46 2.36"}, "loewdin_charges_e": {"Ge46": -0.1, "Si53": 1.74, "mean of all atoms": 0.04}, "gap_eV": {"r²SCAN+rVV10": 1.58, "HSE06-D3(BJ)": 2.01}, "band_edges_from_the_vacuum_eV": {"r²SCAN+rVV10": {"highest_filled": -7.2, "lowest_empty": -5.62}, "HSE06-D3(BJ)": {"highest_filled": -7.56, "lowest_empty": -5.55}}, "dipole_e_Å": -1.47}, {"state": "the arriving gas", "is": "a molecule of F₂", "lengths_Å": {"F85–F86": 1.4}, "bonded_neighbours_Å": {"F85": "F86 1.40", "F86": "F85 1.40"}, "loewdin_charges_e": {"F85": 0.02, "F86": 0.02, "mean of all atoms": 0.02}, "homo_lumo_gap_eV": {"r²SCAN+rVV10": 4.73, "HSE06-D3(BJ)": 7.19}}, {"state": "the path's start", "is": "a minimum", "energy_eV": -0.16, "lengths_Å": {"F85–F86": 1.4, "Si53–F85": 4.63, "Ge46–F86": 4.51, "Si53–Ge46": 2.37}, "bonded_neighbours_Å": {"Ge46": "Si53 2.37, Ge54 2.43, Ge33 2.44, Ge38 2.45", "Si53": "F83 1.56, F81 1.59, F77 1.60, Ge46 2.37", "F85": "F86 1.40", "F86": "F85 1.40"}, "loewdin_charges_e": {"Ge46": -0.1, "Si53": 1.74, "F85": 0.02, "F86": 0.01, "mean of all atoms": 0.04}, "gap_eV": {"r²SCAN+rVV10": 1.58, "HSE06-D3(BJ)": 2.01}, "dipole_e_Å": -1.45}, {"state": "the saddle", "is": "a saddle", "energy_eV": -0.1, "lengths_Å": {"F85–F86": 1.4, "Si53–F85": 4.06, "Ge46–F86": 3.71, "Si53–Ge46": 2.37}, "imaginary_wavenumber_per_cm": 48, "bonded_neighbours_Å": {"Ge46": "Si53 2.37, Ge54 2.43, Ge33 2.45, Ge38 2.45", "Si53": "F83 1.56, F81 1.59, F77 1.60, Ge46 2.37", "F85": "F86 1.40", "F86": "F85 1.40"}, "loewdin_charges_e": {"Ge46": -0.1, "Si53": 1.73, "F85": 0.04, "F86": 0.0, "mean of all atoms": 0.04}, "gap_eV": {"r²SCAN+rVV10": 0.98, "HSE06-D3(BJ)": 1.98}, "dipole_e_Å": -1.4}, {"state": "the path's end", "is": "a minimum", "energy_eV": -7.67, "lengths_Å": {"F85–F86": 2.47, "Si53–F85": 5.54, "Ge46–F86": 3.23, "Si53–Ge46": 2.37}, "bonded_neighbours_Å": {"Ge46": "Si53 2.37, Ge54 2.41, Ge33 2.41, Ge38 2.47", "Si53": "F83 1.56, F81 1.58, F77 1.59, Ge46 2.37", "F85": "Si55 1.57", "F86": "Ge54 1.78"}, "loewdin_charges_e": {"Ge46": -0.12, "Si53": 1.75, "F85": -0.43, "F86": -0.48, "mean of all atoms": 0.04}, "gap_eV": {"r²SCAN+rVV10": 1.65, "HSE06-D3(BJ)": 2.08}, "dipole_e_Å": -1.51, "other_bonds_since_the_reactants": "Ge54–F86 and Si55–F85 formed, and Ge54–Si55 parted"}]}, "structures": {"about": "Positions in Å of the reacting groups and the atoms that hold them, with the vacuum along +z. The minima and saddles are r²SCAN+rVV10's. The slab is periodic in its plane, so two bonded atoms may be printed a cell apart.", "the path's start": "Ge33 2.79 5.53 12.57; Ge38 -0.04 8.22 12.51; Ge46 1.44 6.97 14.01; Si53 1.12 5.55 15.87; Ge54 2.33 8.96 15.09; Si55 0.54 10.66 15.12; F77 0.84 4.03 15.50; F81 2.61 5.51 16.41; F83 0.20 5.98 17.06; F85 0.64 9.24 18.63; F86 -0.32 8.65 17.80", "the saddle": "Ge33 2.79 5.54 12.58; Ge38 -0.04 8.23 12.53; Ge46 1.44 6.98 14.03; Si53 1.11 5.52 15.88; Ge54 2.36 8.97 15.09; Si55 0.56 10.68 15.12; F77 0.88 4.01 15.44; F81 2.59 5.51 16.44; F83 0.17 5.85 17.08; F85 0.43 8.61 18.42; F86 0.03 8.57 17.08", "the path's end": "Ge33 2.80 5.46 12.51; Ge38 0.01 8.25 12.59; Ge46 1.45 6.81 13.98; Si53 1.03 5.48 15.90; Ge54 2.85 8.48 15.00; Si55 -0.16 11.35 15.24; F77 0.63 3.97 15.64; F81 2.51 5.36 16.45; F83 0.16 6.11 17.04; F85 0.11 11.16 16.78; F86 1.62 9.61 15.59"}, "notes_on_the_results": {"doubts": ["By the path's end, Ge54–Si55 parted too. The search didn't ask for that, and the energies include it.", "At the saddle none of the step's own bonds is clearly forming or breaking: each is either well beyond a bond's length or little changed by the unstable mode, in which F85 moves most. So it's either a very loose saddle or that of another motion on the way, such as a group's turning. Values that rest on it are this path's, and a better path may lie lower."]}, "run_times": ["r²SCAN+rVV10 relaxation, with the learned potential PET-MAD choosing the steps, 17 runs (80 to 86 atoms): 41 to 188 s each on 16 vCPUs (AMD EPYC, Intel Xeon).", "r²SCAN+rVV10 single point, with a search for lower electronic states, 20 runs (80 to 86 atoms): 64 to 277 s each on 16 vCPUs (AMD EPYC, Intel Xeon).", "search for the lowest product with the learned potential PET-MAD and D3(BJ), 3 runs (82 to 86 atoms): 188 to 276 s each on 16 vCPUs (AMD EPYC, Intel Xeon).", "r²SCAN+rVV10 relaxation of a molecule in the DFT code, with the learned potential PET-MAD choosing the steps, 3 runs (2 to 5 atoms): 16 to 30 s each on 8 vCPUs (AMD EPYC).", "r²SCAN+rVV10 single point of a molecule in the DFT code, with a search for lower electronic states, 3 runs (2 to 5 atoms): 18 to 34 s each on 8 vCPUs (AMD EPYC).", "relaxations with the learned potential PET-MAD and D3(BJ) (84 atoms): 148 s on 8 vCPUs (Intel Xeon).", "search for the step's paths with the learned potential PET-MAD and D3(BJ), 2 runs (86 atoms): 3,461 to 3,912 s each on 16 vCPUs (AMD EPYC).", "starts for a second search with the learned potential PET-MAD and D3(BJ), 2 runs (86 atoms): 377 to 416 s each on 8 vCPUs (AMD EPYC).", "searches for saddles and their ends with a learned potential, and not DFT, 2 runs (86 atoms): 115 to 143 s each on one shared H100.", "first guesses at the step's saddles with the learned potential PET-MAD and D3(BJ) (86 atoms): 392 s on 16 vCPUs (AMD EPYC).", "relaxations with a learned potential, and not DFT (81 atoms): 13 s on one shared H100.", "checks of the proposed structures with the learned potential PET-MAD and D3(BJ) (86 atoms): 37 s on 8 vCPUs (AMD EPYC).", "rev-vdW-DF2 single point of a molecule in the DFT code, with a search for lower electronic states, 2 runs (2 to 5 atoms): 8 to 17 s each on 8 vCPUs (AMD EPYC).", "RPBE single point of a molecule in the DFT code, with a search for lower electronic states, 2 runs (2 to 5 atoms): 5 to 10 s each on 8 vCPUs (AMD EPYC).", "HSE06-D3(BJ) single point of a molecule in the DFT code, with a search for lower electronic states, 2 runs (2 to 5 atoms): 14 to 16 s each on 8 vCPUs (AMD EPYC).", "ωB97M-V single point of a molecule in the DFT code, with a search for lower electronic states, 2 runs (2 to 5 atoms): 33 to 40 s each on 8 vCPUs (AMD EPYC).", "rev-vdW-DF2 single point, with a search for lower electronic states, 3 runs (81 to 84 atoms): 65 to 101 s each on 16 vCPUs (AMD EPYC).", "RPBE single point, with a search for lower electronic states, 3 runs (81 to 84 atoms): 77 to 82 s each on 16 vCPUs (AMD EPYC).", "HSE06-D3(BJ) single point, with a search for lower electronic states, 2 runs (84 atoms): 19 s each on one H200.", "ωB97M-V single point, with a search for lower electronic states, 2 runs (81 to 84 atoms): 58 to 59 s each on one H100.", "HSE06-D3(BJ) single point, with a search for lower electronic states (81 atoms): 19 s on one H100.", "r²SCAN+rVV10 force constants by finite differences in the DFT code, 6 runs (81 to 86 atoms): 1,101 to 2,122 s each on 16 vCPUs (AMD EPYC 9755, Intel Xeon 6975P-C).", "r²SCAN+rVV10 force constants by finite differences in the DFT code, 2 runs (2 to 5 atoms): 20 to 86 s each on 8 vCPUs (AMD EPYC).", "r²SCAN+rVV10 search for saddles and their ends in the DFT code, with the learned potential PET-MAD choosing the steps (86 atoms): 2,331 s on 16 vCPUs (AMD EPYC).", "rev-vdW-DF2 single points on 3 structures in the DFT code, with a search for lower electronic states (86 atoms): 367 s on 16 vCPUs (AMD EPYC).", "RPBE single points on 3 structures in the DFT code, with a search for lower electronic states (86 atoms): 341 s on 16 vCPUs (AMD EPYC).", "HSE06-D3(BJ) single points on 3 structures in the DFT code, with a search for lower electronic states (86 atoms): 65 s on one H100.", "single points of a molecule or a capped cluster in HSE06-D3(BJ), ωB97M-V, r²SCAN+rVV10, in a triple-zeta basis, in the DFT code, 4 runs (29 to 31 atoms): 45 to 61 s each on 16 vCPUs (AMD EPYC).", "single points of a molecule or a capped cluster in HSE06-D3(BJ), ωB97M-V, r²SCAN+rVV10, in a triple-zeta basis, in the DFT code (2 atoms): 4 s on 8 vCPUs (AMD EPYC).", "search for open lines to the bond with the learned potential PET-MAD and D3(BJ) (86 atoms): 734 s on 16 vCPUs (AMD EPYC).", "r²SCAN+rVV10 search for a direct attack in the DFT code, with the learned potential PET-MAD choosing the steps (86 atoms): 1,143 s on 16 vCPUs (Intel Xeon)."]}